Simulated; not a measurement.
{"formula": "WSe2", "space_group": "C2/m", "property": "Bader charges", "method": {"name": "r²SCAN+rVV10, with Bader's analysis of the density", "program": "our DFT code", "known_error": "In our tests on over 100 crystals, our DFT code's and VASP's mean charges of an element differed by 0.01 e in the median, and by about 0.3 e at most, in perchlorates, where our DFT code's match a calculation with all the electrons."}, "notes": ["Sites are numbered by element in the order of the structure's list, and are given only where an element's atoms differ by 0.05 e or more.", "A Bader charge is not an oxidation state: in a salt it's usually smaller, and in an alloy it also counts how the atoms share the space.", "Our own script averages the atoms' charges, and gives any maximum of the density on a bond between two like atoms of a non-metal or metalloid to those atoms.", "Electrons between the atoms, as in an electride, count as an atom's unless the density has a maximum there.", "The values leave out spin–orbit coupling."], "caution": "The crystal's structure or ground state is in some doubt; see the notes after the results.", "structure": {"cell": {"a": 13.57, "b": 3.297, "c": 5.905, "beta": 102.6}, "sites": [["W", "4i", 0.2437, 0, 0.3078], ["Se", "4i", 0.1451, 0, 0.8701], ["Se", "4i", 0.3916, 0, 0.6567]], "relaxed_in": "r²SCAN+rVV10", "starting_structure": "a calculated one from the Alexandria database"}, "values": {"mean_charges_e": {"W": 1.14, "Se": -0.57}, "charges_of_unlike_sites_e": {"Se1": -0.61, "Se2": -0.53}, "mean_basin_volumes_Å3": {"W": 13.8, "Se": 25.3}}, "ground_state": {"method": "r²SCAN+rVV10", "program": "our DFT code", "energy_above_hull_meV_per_atom": 97, "magnetic_order": "none"}, "notes_on_the_results": {"notes": ["The remaining notes are on the crystal's structure and ground state.", "The crystal lies 97 meV per atom above another structure of this formula, a measured one (COD 9012193) in space group P6_3/mmc.", "The ground state's bands, in r²SCAN+rVV10, touch or overlap only slightly, and that functional can close a real gap."]}, "run_times": {"this_property": ["Our DFT code, r²SCAN+rVV10 single point with Bader charges (6 atoms, 756 k-points): 20 s on 16 vCPUs (Intel Xeon)."]}}